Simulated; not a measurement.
{"formula": "Li2Fe3VO8", "space_group": "R-3m", "property": "refractive index and optical absorption", "method": {"name": "r²SCAN+U by independent particles, moved to HSE06's gap, without excitons, local fields, phonons or spin–orbit coupling", "program": "dft", "known_error": "We have no test on magnets, and in our tests on 54 other crystals with direct gaps over 1.2 eV, it missed the refractive index measured below the gap by 3% on average."}, "notes": ["In a magnet one shift for all transitions is crude, and those within an ion's own shell, which colour many such crystals, are missing. Its magnetic order, with its orbitals, has less symmetry than the given structure, and so adds to any difference between polarisations. Domains, or warmth, would average that part out.", "The onsets share the error of HSE06's gap. In our tests on 44 magnetic insulators of 3d metals, HSE06 missed the measured gap, mostly an edge of absorption, by 0.7 eV on average, and was usually too wide.", "The remaining notes are on the crystal's structure and ground state.", "In our tests on oxides, the gap in r²SCAN with a U missed measured ones by 0.5 eV on average, and was about as often too wide as too narrow.", "r²SCAN+U can choose the wrong magnetic order, or give one to a crystal that really has none."], "caution": "Some of these results are doubtful; see the notes after them.", "values": {"refractive_index_at_long_wavelengths": 2.37, "electronic_permittivity": 5.64, "refractive_index_at_589_nm": 2.77, "refractive_index_at_589_nm_by_polarisation": {"across c": 2.57, "along c": 3.12}, "birefringence_at_long_wavelengths": 0.251, "birefringence_at_589_nm": 0.561, "abbe_number": null, "onset_of_direct_absorption_at_1_per_μm_eV": 2.33, "onset_above_band_gap_eV": 0.05, "onset_of_direct_absorption_at_10_per_μm_eV": 2.5, "direct_absorption_at_589_nm_per_μm": 0, "efficiency_of_an_ideal_solar_cell_0.5_μm_thick_by_direct_absorption_percent": 15.6}, "structure": {"cell": {"a": 5.928, "c": 14.367}, "sites": [["Li", "6c", 0, 0, 0.3691], ["Fe", "9d", 0.5, 0, 0.5], ["V", "3a", 0, 0, 0], ["O", "6c", 0, 0, 0.2348], ["O", "18h", 0.1469, 0.8531, 0.0795]], "relaxed_in": "r²SCAN+U (U = 2.5 eV on Fe and 1 eV on V)", "starting_structure": "a calculated one from the Alexandria database"}, "ground_state": {"method": "r²SCAN+U", "program": "dft", "energy_above_hull_meV_per_atom": 107, "magnetic_order": "antiferromagnetic"}, "notes_on_the_results": {"notes": ["Every transition is moved up by 0.90 eV, which makes the least direct gap 2.30 eV, as in HSE06. That is also its band gap, to within 0.02 eV.", "The transition across r²SCAN+U's least direct gap is weak: its Kane energy 2|p|²/m is 0.02 eV, as a mean over polarisations (0.03 across c and 0.00 along c). No transition at that point up to 3.0 eV higher has a mean Kane energy of 1 eV.", "Some polarisation reaches 1 per μm at 2.32 eV, and at 2.43 eV all of them do, a spread of 0.11 eV. By axis, it is first reached at 2.34 eV across c and 2.32 eV along c.", "Up to 9 eV, the mean ε₂, smoothed by 0.1 eV, has 5 peaks, of which the lowest in energy and the most prominent are 7.5 at 2.7 eV, 4.7 at 5.0 eV, 5.9 at 6.3 eV and 6.0 at 7.1 eV.", "The mean index rises by 0.8344 from 656 to 486 nm, for an Abbe number of 2.1, which doesn't count, since the crystal absorbs at or near those wavelengths.", "Sunlight (AM1.5G) offers 9.2 mA/cm² above the band gap of 2.28 eV, of which a film 500 nm thick on a mirror, with no reflection at its front, absorbs 8.6. With only the radiative loss of a perfect absorber with that gap, a film's efficiency would be 15.6%.", "The order of its spins splits polarisations that the given structure makes alike, so the spread of the onsets is unsure, and the birefringence may owe something to that order.", "The remaining notes are on the crystal's structure and ground state.", "A non-collinear magnetic order, of which none was calculated, is likely to be lower.", "In its magnetic order, a distortion strains the crystal by up to 0.2% and shifts atoms by up to 0.01 Å, which is averaged out in the structure that is given."]}, "run_times": {"this_property": ["HSE06 single point with band energies (28 atoms, 24 k-points, bands at 6 k-points, spin-polarised): 82 s on 16 vCPUs (Intel Xeon).", "r²SCAN+U single point with independent-particle optics (28 atoms, 160 k-points, 80-point k-mesh for the optics, 225 bands, k·p interpolation between the k-points, spin-polarised): 1.9 min on 16 vCPUs (Intel Xeon).", "r²SCAN+U single point with independent-particle optics (28 atoms, 160 k-points, 1 k-point for the optics, 75 empty bands, spin-polarised): 37 s on 16 vCPUs (AMD EPYC).", "Together these used 63 vCPU-minutes."]}}